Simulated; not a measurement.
{"formula": "RhPdBi2", "space_group": "P-3m1", "property": "orbital make-up of the electronic states", "method": {"name": "r²SCAN, with Löwdin's projections of the states", "program": "our DFT code", "known_error": "In our tests on 61 crystals, our DFT code and VASP agreed within 0.05 eV on a centre and 1 point on a share nine times in ten, but another choice of orbitals often changes a share by 10 to 60% of itself, and typically moves a centre by 0.1 eV, or by 0.3 for an early metal's d and 0.7 for a metal's p."}, "notes": ["Our DFT code projects the states on free atoms' orbitals, made orthogonal by Löwdin's method, and our own script averages over energy, so counts and shares are approximate.", "A shell's centre is the mean energy of the middle 80% of its filled states, over all its element's atoms, and its marks are the means around their 10% and 90% points. Its count includes its share of the bonds, so a formally empty shell has one too.", "Energies are from the Fermi level, and states are counted down to −12 eV, or −17 for Bi 6s and Bi 6p. A shell may have gaps between its marks, so its centre is a mean and needn't be a level. Weight in a distant band can pull a mark far out, and the centre too.", "Densities of states are of both spins, and are converged to about 5%, except beside narrow peaks and in dips. Those at the Fermi level are averaged over about 0.1 eV, so beside a steep edge they take in its tail.", "The rest of the states lies in shells that aren't named, such as most elements' outer s, or in no orbital, as between the atoms. Most metals' empty p shells aren't projected on, so their neighbours' counts and shares take in part of that weight.", "These states are calculated without spin–orbit coupling, which would split Bi 6p."], "structure": {"cell": {"a": 4.222, "c": 5.662}, "sites": [["Rh", "1a", 0, 0, 0], ["Pd", "1b", 0, 0, 0.5], ["Bi", "2d", "1/3", "2/3", 0.2381]], "relaxed_in": "r²SCAN", "starting_structure": "a calculated one from the Open Quantum Materials Database"}, "values": {"filled_shells": {"Rh 4d": {"electrons_per_atom": 8.5, "centre_eV": -2.34, "lower_mark_eV": -4.4, "upper_mark_eV": -0.9}, "Pd 4d": {"electrons_per_atom": 9.3, "centre_eV": -3.21, "lower_mark_eV": -4.6, "upper_mark_eV": -1.6}, "Bi 6s": {"electrons_per_atom": 1.8, "centre_eV": -11.27, "lower_mark_eV": -12.3, "upper_mark_eV": -6.0}, "Bi 6p": {"electrons_per_atom": 3.1, "centre_eV": -3.44, "lower_mark_eV": -5.3, "upper_mark_eV": -0.7}}, "states_at_the_fermi_level_per_eV_per_atom": 0.57, "mean_states_per_eV_per_atom_in_ranges_from_the_fermi_level": {"−1.5 to 0 eV": 0.67, "−0.3 to 0 eV": 0.57, "0 to 0.3 eV": 0.55, "0 to 1.5 eV": 0.45}, "shares_at_the_fermi_level_percent": {"Bi 6p": 41, "Rh 4d": 31, "Pd 4d": 14, "Bi 6s": 7, "the rest": 6}, "states_at_the_fermi_level_per_eV_per_atom_of_its_element": {"Rh 4d": 0.72, "Pd 4d": 0.33, "Bi 6s": 0.084, "Bi 6p": 0.47}}, "ground_state": {"method": "r²SCAN", "program": "our DFT code", "energy_above_hull_meV_per_atom": 12, "magnetic_order": "none"}, "notes_on_the_results": {"notes": ["Within 1.5 eV of the Fermi level the density of states, per eV and atom and averaged over about 0.1 eV, is highest (1.66) at the lower end of that range. Within 1.5 eV of the Fermi level it is lowest (0.29) at +1.40 eV."]}, "run_times": {"this_property": ["Our DFT code, r²SCAN single point with density of states (4 atoms, 700 k-points, 3,888-point k-mesh for the density of states): 27 s on 4 vCPUs (AMD EPYC)."]}}